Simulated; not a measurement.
{"formula": "Rb3PaPu3Se8", "space_group": "R-3m", "property": "refractive index and optical absorption", "method": {"name": "r²SCAN+rVV10 by independent particles, moved to HSE06's gap, without excitons, local fields, phonons or spin–orbit coupling", "program": "dft", "known_error": "We have no test on magnets, and in our tests on 54 other crystals with direct gaps over 1.2 eV, it missed the refractive index measured below the gap by 3% on average."}, "notes": ["Spin–orbit coupling, which is left out, splits a partly filled f shell, and may change the gap and this spectrum markedly.", "The onsets share the error of HSE06's gap. We have no test on such magnets, and in our tests on four magnetic dioxides of actinides HSE06 missed the measured gap by 0.3 eV on average.", "The remaining notes are on the crystal's structure and ground state.", "Few compounds of Pa have been made, so a missing competing phase is likelier than usual.", "A partly filled 5f shell has several states in r²SCAN, and a calculation can end in one that is up to 0.1 eV per atom above the lowest, with another gap and another ranking of the magnetic orders.", "The ground state's moments on protactinium and plutonium are the spins alone, without the orbital moments that spin–orbit coupling brings. The real moments on protactinium and plutonium, and their order, may be quite different, or they may vanish.", "r²SCAN puts the filled 5f levels of protactinium and plutonium too high and the empty ones too low, so the real gap may be much wider than r²SCAN's.", "r²SCAN+rVV10 can choose the wrong magnetic order, or give one to a crystal that really has none."], "caution": "Some of these results are doubtful; see the notes after them.", "values": {"refractive_index_at_long_wavelengths": 2.25, "electronic_permittivity": 5.06, "refractive_index_at_589_nm": 2.55, "refractive_index_at_589_nm_by_polarisation": {"across c": 2.75, "along c": 2.13}, "birefringence_at_long_wavelengths": 0.296, "birefringence_at_589_nm": 0.613, "abbe_number": null, "onset_of_direct_absorption_at_1_per_μm_eV": 1.9, "onset_above_band_gap_eV": 0.0, "onset_of_direct_absorption_at_10_per_μm_eV": 2.12, "direct_absorption_at_589_nm_per_μm": 8.5, "efficiency_of_an_ideal_solar_cell_0.5_μm_thick_by_direct_absorption_percent": 20.2}, "structure": {"cell": {"a": 8.549, "c": 23.882}, "sites": [["Rb", "9d", 0.5, 0, 0.5], ["Pa", "3a", 0, 0, 0], ["Pu", "9e", 0.5, 0, 0], ["Se", "6c", 0, 0, 0.2675], ["Se", "18h", 0.1627, 0.8373, 0.0651]], "relaxed_in": "r²SCAN+rVV10", "starting_structure": "a calculated one from the Alexandria database"}, "ground_state": {"method": "r²SCAN+rVV10", "program": "dft", "energy_above_hull_meV_per_atom": 3, "magnetic_order": "ferromagnetic", "kind_of_order_is_decided_in_this_method": false}, "notes_on_the_results": {"notes": ["Every transition is moved up by 1.64 eV, which makes the least direct gap 1.90 eV, as in HSE06. That is also its band gap.", "The transition across r²SCAN+rVV10's least direct gap, at Γ, is forbidden or nearly so: its Kane energy 2|p|²/m is under 0.01 eV. The first transition at that point whose mean Kane energy is 1 eV or more lies 3.03 eV higher.", "Some polarisation reaches 1 per μm at 1.90 eV, and at 2.21 eV all of them do, a spread of 0.31 eV. By axis, it is first reached at 1.90 eV across c and 2.21 eV along c.", "Up to 9 eV, the mean ε₂, smoothed by 0.1 eV, has 5 peaks, of which the lowest in energy and the most prominent are 1.7 at 2.1 eV, 2.3 at 3.1 eV, 5.6 at 5.4 eV and 6.0 at 6.5 eV.", "Light of 589 nm lies above the direct gap, so the index there is the real part of a complex one, which we haven't tested and which can change fast with the wavelength. The mean index doesn't rise from 656 nm to 486, where it is 2.66 and 2.47, so it has no Abbe number.", "Sunlight (AM1.5G) offers 16.9 mA/cm² above the band gap of 1.90 eV, of which a film 500 nm thick on a mirror, with no reflection at its front, absorbs 13.7. With only the radiative loss of a perfect absorber with that gap, a film's efficiency would be 20.2%. That is as uncertain as the absorption near the edge.", "The shift exceeds the gap that it corrects, so the strength of the absorption near the edge is uncertain. Where that absorption is strong, the index is uncertain too, even at long wavelengths. In a magnet one shift for all transitions is crude, and those within an ion's own shell, which colour many such crystals, are missing. With Pa and Pu, spin–orbit coupling could lower the edge by anything from almost nothing to about 1.2 eV, and no value from this spectrum is corrected for that. If p, d or f levels of Pa and Pu form a band edge, spin–orbit coupling mixes them, which can brighten a weak or forbidden transition, though not one that parity forbids, and can shrink the spread between polarisations. r²SCAN+rVV10 misplaces the f levels of Pa and Pu, so the transitions from or to them are unreliable.", "The remaining notes are on the crystal's structure and ground state.", "The magnetic order is undecided, since the lowest states are too close to rank with confidence."]}, "run_times": {"this_property": ["HSE06 single point with band energies (15 atoms, 16 k-points, bands at 2 k-points, spin-polarised): 8.3 min on 16 vCPUs (Intel Xeon).", "HSE06 single point with band energies (15 atoms, 16 k-points, bands at 2 k-points, spin-polarised): 3.9 min on 32 vCPUs (Intel Xeon).", "PBEsol+U single point, 6 runs (15 atoms, 9 k-points, spin-polarised): 24 s to 6.8 min each on 4 vCPUs (Intel Xeon), summing to 28 min.", "PBEsol+U search for the lowest filling of the orbitals (15 atoms, 9 k-points, spin-polarised, light settings): 4.1 min on 4 vCPUs (Intel Xeon).", "r²SCAN+rVV10 single point with independent-particle optics, 2 runs (15 atoms, 98 k-points, spin-polarised): 4.0 min (1 k-point for the optics, 69 empty bands) and 18 min (135 empty bands, k·p interpolation between the k-points) on 16 vCPUs (Intel Xeon).", "Together these used 12 vCPU-hours."]}}